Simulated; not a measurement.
{"formula": "C7H7Cl2N", "space_group": "P2_1/c", "property": "electric field gradients and quadrupole couplings", "method": {"name": "r²SCAN+rVV10", "program": "dft", "known_error": "In our tests on 74 crystals, 83 quadrupole couplings of various elements lay typically 10% from the measured ones, and within 25% four times in five, though small ones can be far off."}, "notes": ["The gradients are for atoms at rest. Vzz is the tensor's principal value of largest size. A coupling is the size of eQVzz/h, for the isotope's tabulated quadrupole moment Q (Stone, IAEA, INDC(NDS)-0833, 2021). A site's number counts its element's sites in the structure's order.", "Our tests had no ²H, and no ¹⁴N in a molecule. Where water or a CH₃, NH₃ or NH₄ group turns, a measured coupling is an average, and can be far smaller.", "The remaining notes are on the crystal's structure and ground state.", "In a crystal of molecules, the gap in r²SCAN+rVV10 was typically 35 to 45% narrower than by G₀W₀ in our tests."], "structure": {"cell": {"a": 8.92, "b": 11.989, "c": 7.368, "beta": 113.42}, "sites": [["C", "4e", 0.0498, 0.1231, 0.362], ["C", "4e", 0.0687, 0.6983, 0.6323], ["C", "4e", 0.0798, 0.6856, 0.1345], ["C", "4e", 0.1862, 0.1786, 0.3618], ["C", "4e", 0.1868, 0.2052, 0.8637], ["C", "4e", 0.2065, 0.6281, 0.6306], ["C", "4e", 0.3319, 0.1425, 0.8657], ["H", "4e", 0.0439, 0.0327, 0.3562], ["H", "4e", 0.1644, 0.5469, 0.5633], ["H", "4e", 0.1885, 0.6462, 0.1327], ["H", "4e", 0.2775, 0.6703, 0.5605], ["H", "4e", 0.2902, 0.1331, 0.3592], ["H", "4e", 0.2993, 0.06, 0.8004], ["H", "4e", 0.4003, 0.1888, 0.7969], ["N", "4e", 0.062, 0.1443, 0.8664], ["Cl", "4e", 0.3499, 0.6004, 0.8832], ["Cl", "4e", 0.4732, 0.1188, 0.1203]], "relaxed_in": "r²SCAN+rVV10", "starting_structure": "a measured one from the Crystallography Open Database"}, "values": {"sites": {"C1": {"Vzz_1e21_V_per_m2": 3.87, "asymmetry": 0.02}, "C2": {"Vzz_1e21_V_per_m2": 2.54, "asymmetry": 0.52}, "C3": {"Vzz_1e21_V_per_m2": 3.02, "asymmetry": 0.11}, "C4": {"Vzz_1e21_V_per_m2": 3.16, "asymmetry": 0.09}, "C5": {"Vzz_1e21_V_per_m2": 2.53, "asymmetry": 0.55}, "C6": {"Vzz_1e21_V_per_m2": 4.91, "asymmetry": 0.25}, "C7": {"Vzz_1e21_V_per_m2": 4.92, "asymmetry": 0.24}, "H1": {"Vzz_1e21_V_per_m2": 2.77, "asymmetry": 0.05, "isotope": "2H", "quadrupole_coupling_size_MHz": 0.191, "highest_NQR_line_MHz": 0.146}, "H2": {"Vzz_1e21_V_per_m2": 2.63, "asymmetry": 0.05, "isotope": "2H", "quadrupole_coupling_size_MHz": 0.182, "highest_NQR_line_MHz": 0.138}, "H3": {"Vzz_1e21_V_per_m2": 2.85, "asymmetry": 0.07, "isotope": "2H", "quadrupole_coupling_size_MHz": 0.197, "highest_NQR_line_MHz": 0.151}, "H4": {"Vzz_1e21_V_per_m2": 2.72, "asymmetry": 0.04, "isotope": "2H", "quadrupole_coupling_size_MHz": 0.188, "highest_NQR_line_MHz": 0.143}, "H5": {"Vzz_1e21_V_per_m2": 2.82, "asymmetry": 0.06, "isotope": "2H", "quadrupole_coupling_size_MHz": 0.195, "highest_NQR_line_MHz": 0.149}, "H6": {"Vzz_1e21_V_per_m2": 2.77, "asymmetry": 0.04, "isotope": "2H", "quadrupole_coupling_size_MHz": 0.192, "highest_NQR_line_MHz": 0.146}, "H7": {"Vzz_1e21_V_per_m2": 2.71, "asymmetry": 0.04, "isotope": "2H", "quadrupole_coupling_size_MHz": 0.187, "highest_NQR_line_MHz": 0.142}, "N": {"Vzz_1e21_V_per_m2": -9.43, "asymmetry": 0.28, "isotope": "14N", "quadrupole_coupling_size_MHz": 4.66, "highest_NQR_line_MHz": 3.82}, "Cl1": {"Vzz_1e21_V_per_m2": 35.1, "asymmetry": 0.02, "Vzz_axis": "towards a neighbouring C", "isotope": "35Cl", "quadrupole_coupling_size_MHz": 69.4, "highest_NQR_line_MHz": 34.7}, "Cl2": {"Vzz_1e21_V_per_m2": 35.1, "asymmetry": 0.04, "Vzz_axis": "towards a neighbouring C", "isotope": "35Cl", "quadrupole_coupling_size_MHz": 69.3, "highest_NQR_line_MHz": 34.6}}}, "ground_state": {"method": "r²SCAN+rVV10", "program": "dft", "energy_above_hull_meV_per_atom": 250, "magnetic_order": "none"}, "notes_on_the_results": {"notes": ["By Löwdin's projections, Cl1's p orbital along the axis of Vzz holds 1.29 electrons, and the two across it 1.96 each on average; Cl2's p orbital along the axis of Vzz holds 1.30 electrons, and the two across it 1.96 each on average. These counts move charge from anions to cations, so they compare only between sites with like neighbours, and to about 0.03 electron. In our tests such counts followed large changes of a gradient, but not always those of about 10%."]}, "run_times": {"this_property": ["r²SCAN+rVV10 single point with electric field gradients (68 atoms, 60 k-points): 16 s on 16 vCPUs (AMD EPYC).", "r²SCAN+rVV10 single point (68 atoms, 60 k-points): 68 s on 16 vCPUs (Intel Xeon).", "Together these used 22 vCPU-minutes."]}}